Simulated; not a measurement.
{"formula": "Ba2YCu4O8", "space_group": "Cmmm", "property": "magnetic moments under pressure", "method": {"name": "r²SCAN, from cells of slightly less and more volume with the shape and atoms relaxed, at 0 K", "program": "dft", "known_error": "In our tests of r²SCAN on three strongly magnetic metals, the net moment's fall with pressure was within 12% of the measured one in two of them, but three times too small in YFe₂, and in 29 crystals whose d ln m/d ln V was 1 or more, another meta-GGA found no magnetic order in half, and typically differed by a factor of two in the rest."}, "notes": ["The remaining notes are on the crystal's structure and ground state.", "Without a U, r²SCAN can turn an insulating oxide or halide with moments into a metal.", "r²SCAN can give a metal moments that are too large, or that the real one lacks, and can choose the wrong order."], "caution": "The crystal's structure or ground state is in some doubt; see the notes after the results.", "values": {"log_moment_slope_with_log_volume": 0.2, "hydrostatic_bulk_modulus_GPa": 112}, "measured": ["The measured bulk modulus is 108.4 GPa, fitted with a pressure derivative of 7.14, at room temperature, by synchrotron x-ray diffraction, on a powder (Nakayama et al., arXiv:1408.2613, 2014).", "A bulk modulus that is fitted to volumes under pressure depends on how fast the fit lets it rise with pressure, and can be off by several per cent. At room temperature it also tends to lie below its value at 0 K.", "Measured: bulk modulus 112 GPa (124, 301 K, high-pressure x-ray diffraction).", "Measured: bulk modulus 108.4 GPa (powder, synchrotron X-ray diffraction in helium at room temperature).", "Measured: bulk modulus 120 GPa (adiabatic)."], "structure": {"cell": {"a": 3.854, "b": 27.102, "c": 3.857}, "sites": [["Ba", "4i", 0, 0.1352, 0], ["Y", "2a", 0, 0, 0], ["Cu", "4j", 0, 0.2872, 0.5], ["Cu", "4j", 0, 0.4389, 0.5], ["O", "4i", 0, 0.4472, 0], ["O", "4j", 0, 0.0525, 0.5], ["O", "4j", 0, 0.2182, 0.5], ["O", "4j", 0, 0.3543, 0.5]], "relaxed_in": "r²SCAN", "starting_structure": "a measured one from the Crystallography Open Database"}, "ground_state": {"method": "r²SCAN", "program": "dft", "energy_above_hull_meV_per_atom": 0, "magnetic_order": "antiferromagnetic"}, "notes_on_the_results": {"notes": ["With 2% less and more volume (steps of 0.02 in ln V), and the shape and atoms relaxed, in the same magnetic order, the pressure changes by +2.39 and −2.07 GPa, which is a bulk modulus of 112 GPa. Each 1% of volume changes a by 0.10%, b by 0.54% and c by 0.36%.", "The integral of the spin density's size, which is 0.09 μB per atom, changes by −0.30% when squeezed and by +0.50% when stretched, so d ln m/d ln V is 0.20.", "The remaining notes are on the crystal's structure and ground state.", "Learned potentials relaxed some other structures of this formula and put them higher, and DFT didn't calculate them, so one may still be lower."]}, "run_times": {"this_property": ["r²SCAN relaxation in a fixed cell, 9 runs (30 atoms, 243 k-points, spin-polarised): from 1.9 min (3 steps) to 3.4 min (4 steps) on 16 vCPUs (AMD EPYC), summing to 24 min."]}}